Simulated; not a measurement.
{"formula": "CuInTiTe3", "space_group": "P2_1/m", "property": "electric field gradients and quadrupole couplings", "method": {"name": "r²SCAN+rVV10", "program": "dft", "known_error": "In our tests on 74 crystals, 83 quadrupole couplings of various elements lay typically 10% from the measured ones, and within 25% four times in five, though small ones can be far off."}, "notes": ["The gradients are for atoms at rest. Vzz is the tensor's principal value of largest size. A coupling is the size of eQVzz/h, for the isotope's tabulated quadrupole moment Q (Stone, IAEA, INDC(NDS)-0833, 2021). A site's number counts its element's sites in the structure's order.", "Spin–orbit coupling is left out, which can move the gradients at and beside In and Te. In our tests it moved some heavy elements' by next to nothing, and Bi's in Bi₂Se₃ by over half.", "The remaining notes are on the crystal's structure and ground state.", "r²SCAN+rVV10 puts Cu's and Ag's filled d levels too high, so such a compound's gap is typically 0.6 to 1.1 eV too narrow, and can close."], "caution": "Some of these results are doubtful; see the notes after them.", "values": {"sites": {"Cu": {"Vzz_1e21_V_per_m2": 1.46, "asymmetry": 0.2, "Vzz_axis": "towards a neighbouring Te", "isotope": "63Cu", "quadrupole_coupling_size_MHz": 7.75, "highest_NQR_line_MHz": 3.9}, "In": {"Vzz_1e21_V_per_m2": 5.12, "asymmetry": 0.44, "isotope": "115In", "quadrupole_coupling_size_MHz": 95.7, "highest_NQR_line_MHz": 15.7}, "Ti": {"Vzz_1e21_V_per_m2": -1.93, "asymmetry": 0.3, "isotope": "49Ti", "quadrupole_coupling_size_MHz": 11.5, "highest_NQR_line_MHz": 2.44}, "Te1": {"Vzz_1e21_V_per_m2": 9.96, "asymmetry": 0.24}, "Te2": {"Vzz_1e21_V_per_m2": 8.02, "asymmetry": 0.93}, "Te3": {"Vzz_1e21_V_per_m2": -11.1, "asymmetry": 0.55}}}, "structure": {"cell": {"a": 8.587, "b": 3.961, "c": 9.825, "beta": 110.27}, "sites": [["Cu", "2e", 0.0784, 0.25, 0.0951], ["In", "2e", 0.2475, 0.25, 0.7603], ["Ti", "2e", 0.7061, 0.25, 0.6751], ["Te", "2e", 0.0842, 0.25, 0.3597], ["Te", "2e", 0.5433, 0.25, 0.3675], ["Te", "2e", 0.7521, 0.25, 0.9599]], "relaxed_in": "r²SCAN+rVV10", "starting_structure": "a calculated one from the Open Quantum Materials Database"}, "ground_state": {"method": "r²SCAN+rVV10", "program": "dft", "energy_above_hull_meV_per_atom": 67, "magnetic_order": "none"}, "notes_on_the_results": {"notes": ["By Löwdin's projections, Cu's d orbitals hold 9.78 electrons, and dxy + dx²−y² − (dxz + dyz)/2 − dz² is +0.03, with z along the axis of Vzz. These counts move charge from anions to cations, so they compare only between sites with like neighbours, and to about 0.03 electron. A positive imbalance makes Vzz more positive, but uneven p orbitals, which aren't counted, often outweigh it.", "At In, Ti, Te1, Te2 and Te3, a coarser mesh of k-points may change the gradient by up to a quarter, or by 0.04 × 10²¹ V/m² where it is small.", "Where the asymmetry is near 1, Vzz's sign and axis say little."]}, "run_times": {"this_property": ["r²SCAN+rVV10 single point with electric field gradients, 2 runs (12 atoms): 14 s (280 k-points) and 78 s (600 k-points) on 16 vCPUs.", "r²SCAN+rVV10 single point (12 atoms, 280 k-points): 38 s on 16 vCPUs (Intel Xeon).", "Together these used 35 vCPU-minutes."]}}